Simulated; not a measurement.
{"formula": "Na2MnZr2S6", "space_group": "C2/m", "property": "Bader charges", "method": {"name": "r²SCAN, with Bader's analysis of the density", "program": "our DFT code", "known_error": "In our tests on over 100 crystals, our DFT code's and VASP's mean charges of an element differed by 0.01 e in the median, and by about 0.3 e at most, in perchlorates, where our DFT code's match a calculation with all the electrons."}, "notes": ["A Bader charge is not an oxidation state: in a salt it's usually smaller, and in an alloy it also counts how the atoms share the space.", "Our own script averages the atoms' charges, and gives any maximum of the density on a bond between two like atoms of a non-metal or metalloid to those atoms.", "The remaining notes are on the crystal's structure and ground state.", "r²SCAN can choose the wrong magnetic order, or give one to a crystal that really has none."], "caution": "The crystal's structure or ground state is in some doubt; see the notes after the results.", "structure": {"cell": {"a": 6.418, "b": 11.214, "c": 7.015, "beta": 107.5}, "sites": [["Na", "4g", 0, 0.1642, 0], ["Mn", "2c", 0, 0, 0.5], ["Zr", "4h", 0, 0.3337, 0.5], ["S", "4i", 0.2647, 0, 0.2865], ["S", "8j", 0.2398, 0.1705, 0.7157]], "relaxed_in": "r²SCAN", "starting_structure": "a calculated one from the Alexandria database"}, "values": {"mean_charges_e": {"Na": 0.87, "Mn": 1.29, "Zr": 2.22, "S": -1.25}, "mean_basin_volumes_Å3": {"Na": 9.3, "Mn": 11.6, "Zr": 12.3, "S": 30.7}}, "ground_state": {"method": "r²SCAN", "program": "our DFT code", "energy_above_hull_meV_per_atom": 1, "magnetic_order": "antiferromagnetic"}, "notes_on_the_results": {"notes": ["The remaining notes are on the crystal's structure and ground state.", "Without a U, the gap in r²SCAN of a compound with moments on an open d shell can be several times too narrow."]}, "run_times": {"this_property": ["Our DFT code, r²SCAN single point with Bader charges (22 atoms, 90 k-points, spin-polarised): 72 s on 16 vCPUs (Intel Xeon)."]}}